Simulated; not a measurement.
{"formula": "Cs3VCl7", "space_group": "P4/mbm", "property": "Bader charges", "method": {"name": "r²SCAN+U+rVV10 (U = 1 eV on V), with Bader's analysis of the density", "program": "our DFT code", "known_error": "In our tests on over 100 crystals, our DFT code's and VASP's mean charges of an element differed by 0.01 e in the median, and by about 0.3 e at most, in perchlorates, where our DFT code's match a calculation with all the electrons."}, "notes": ["Sites are numbered by element in the order of the structure's list, and are given only where an element's atoms differ by 0.05 e or more.", "A Bader charge is not an oxidation state: in a salt it's usually smaller, and in an alloy it also counts how the atoms share the space.", "Our own script averages the atoms' charges, and gives any maximum of the density on a bond between two like atoms of a non-metal or metalloid to those atoms.", "The remaining notes are on the crystal's structure and ground state.", "In our tests on five chlorides and bromides, the gap in r²SCAN with a U was up to 1.5 eV too narrow.", "r²SCAN+U+rVV10 can choose the wrong magnetic order, or give one to a crystal that really has none.", "A U can give moments to a compound with one d electron that really has none, as it does the metal SrVO₃, and VO₂, whose ions really pair."], "caution": "The crystal's structure or ground state is in some doubt; see the notes after the results.", "values": {"mean_charges_e": {"Cs": 0.88, "V": 1.95, "Cl": -0.66}, "charges_of_unlike_sites_e": {"Cl1": -0.86, "Cl2": -0.63, "Cl3": -0.62}, "mean_basin_volumes_Å3": {"Cs": 37.9, "V": 8.2, "Cl": 31.7}}, "structure": {"cell": {"a": 9.83, "c": 7.112}, "sites": [["Cs", "2a", 0, 0, 0], ["Cs", "4h", 0.1789, 0.6789, 0.5], ["V", "2d", 0, 0.5, 0], ["Cl", "2b", 0, 0, 0.5], ["Cl", "4g", 0.1671, 0.6671, 0], ["Cl", "8k", 0.3829, 0.8829, 0.2299]], "relaxed_in": "r²SCAN+U+rVV10 (U = 1 eV on V)", "starting_structure": "a calculated one from the Alexandria database"}, "ground_state": {"method": "r²SCAN+U+rVV10", "program": "our DFT code", "energy_above_hull_meV_per_atom": 31, "magnetic_order": "ferromagnetic", "kind_of_order_is_decided_in_this_method": false}, "notes_on_the_results": {"notes": ["The remaining notes are on the crystal's structure and ground state.", "The magnetic order is undecided, since the lowest states are too close to rank with confidence."]}, "run_times": {"this_property": ["Our DFT code, r²SCAN+U+rVV10 single point with Bader charges (22 atoms, 54 k-points, spin-polarised): 46 s on 16 vCPUs (Intel Xeon)."]}}